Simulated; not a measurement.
{"formula": "TlHgIBr2", "space_group": "P2_1/m", "property": "spin–orbit splittings at the band edges", "method": {"name": "r²SCAN with spin–orbit coupling", "program": "dft", "known_error": "In our tests on 11 semiconductors with no atom heavier than tellurium, r²SCAN's split-off energies were typically 5% under the measured ones (in Carrier and Wei, arXiv:cond-mat/0403409), while its gaps are usually too narrow, and its spin splittings have had only one test against measurement (Sakano et al., arXiv:1205.3005)."}, "notes": ["The bands, and so the gap, were made self-consistent with spin–orbit coupling, with no atom moved.", "The crystal has an inversion, which with time reversal keeps every level twofold, so no band's spins are split.", "Coordinates of k are in the reciprocal axes of the conventional cell.", "The remaining notes are on the crystal's structure and ground state.", "Without spin–orbit coupling, the gap in r²SCAN+rVV10 of a halide of Tl or Pb is typically about 10% too narrow.", "With spin–orbit coupling a gap in r²SCAN+rVV10 is usually too narrow, so it needn't be nearer the real one than the gap without."], "caution": "The crystal's structure or ground state is in some doubt; see the notes after the results.", "values": {"r²SCAN_gap_without_the_coupling_eV": 2.37, "r²SCAN_gap_with_the_coupling_eV": 2.24, "valence_top_at": "zone-boundary point k = (0, 0, 0.5)", "conduction_bottom_at": "Γ", "valence_spin_splitting_meV": 0, "valence_spin_splitting_coefficient_α_eV_Å": 0, "conduction_spin_splitting_meV": 0, "conduction_spin_splitting_coefficient_α_eV_Å": 0}, "structure": {"cell": {"a": 8.242, "b": 6.081, "c": 7.156, "beta": 80.49}, "sites": [["Tl", "2e", 0.3779, 0.25, 0.2021], ["Hg", "2e", 0.0457, 0.25, 0.7027], ["I", "2e", 0.3722, 0.25, 0.7002], ["Br", "2e", 0.7577, 0.25, 0.9048], ["Br", "2e", 0.9836, 0.25, 0.333]], "relaxed_in": "r²SCAN+rVV10", "starting_structure": "a calculated one from the Alexandria database"}, "ground_state": {"method": "r²SCAN+rVV10", "program": "dft", "energy_above_hull_meV_per_atom": 35, "magnetic_order": "none"}, "notes_on_the_results": {"notes": ["Without the coupling, neither edge is a threefold level that lies clear of the other bands, so no split-off energy is given.", "The remaining notes are on the crystal's structure and ground state.", "The crystal's relaxation moved far from the starting structure.", "The crystal's strongest bonds, judged by their lengths, formed layers before its relaxation, and now form a three-dimensional network."]}, "run_times": {"this_property": ["r²SCAN single point, 2 runs (10 atoms): 14 s (36 k-points) and 30 s (120 k-points) on 4 vCPUs (Intel Xeon).", "r²SCAN single point with band energies (10 atoms, 36 k-points, bands at 85 k-points): 10 s on 16 vCPUs (Intel Xeon).", "r²SCAN single point with band energies, 2 runs (10 atoms, 36 k-points): 20 s (bands at 20 k-points) and 26 s (bands at 38 k-points) on 4 vCPUs (Intel Xeon).", "r²SCAN+SOC single point with band energies (10 atoms, 36 k-points, with a search for the band edges over many further k-points): 19 s on 16 vCPUs (Intel Xeon).", "Together these used 14 vCPU-minutes."]}}